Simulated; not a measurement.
{"formula": "W2Te3Se", "space_group": "P-6m2", "property": "orbital make-up of the electronic states", "method": {"name": "r²SCAN+rVV10, with Löwdin's projections of the states", "program": "our DFT code", "known_error": "In our tests on 61 crystals, our DFT code and VASP agreed within 0.05 eV on a centre and 1 point on a share nine times in ten, but another choice of orbitals often changes a share by 10 to 60% of itself, and typically moves a centre by 0.1 eV, or by 0.3 for an early metal's d and 0.7 for a metal's p."}, "notes": ["Our DFT code projects the states on free atoms' orbitals, made orthogonal by Löwdin's method, and our own script averages over energy, so counts and shares are approximate.", "A shell's centre is the mean energy of the middle 80% of its filled states, over all its element's atoms, and its marks are the means around their 10% and 90% points. Its count includes its share of the bonds, so a formally empty shell has one too.", "Energies are from the valence-band top, and states are counted down to −17 eV. A shell may have gaps between its marks, so its centre is a mean and needn't be a level. Weight in a distant band can pull a mark far out, and the centre too.", "The shares of the highest filled and the lowest empty state are means over any states that are degenerate with them. Those within 0.3 eV can differ, since a flatter band nearby can outweigh that state.", "The rest of the states lies in shells that aren't named, such as most elements' outer s, or in no orbital, as between the atoms. Most metals' empty p shells aren't projected on, so their neighbours' counts and shares take in part of that weight.", "These states are calculated without spin–orbit coupling, which would split Se 4p, Te 5p and W 5d, and could mix or swap the make-up of the band edges.", "The remaining notes are on the crystal's structure and ground state.", "The ground state's two gaps alone don't show whether spin–orbit coupling has inverted the bands.", "With spin–orbit coupling a gap in r²SCAN+rVV10 is usually too narrow, unless the bands are inverted, so it needn't be nearer the real one than the gap without."], "caution": "The crystal's structure or ground state is in some doubt; see the notes after the results.", "structure": {"cell": {"a": 3.473, "c": 27.937}, "sites": [["W", "1a", 0, 0, 0], ["W", "1b", 0, 0, 0.5], ["W", "2h", "1/3", "2/3", 0.2433], ["Te", "2g", 0, 0, 0.1779], ["Te", "2g", 0, 0, 0.3086], ["Te", "2h", "1/3", "2/3", 0.4347], ["Se", "2h", "1/3", "2/3", 0.0576]], "relaxed_in": "r²SCAN+rVV10", "starting_structure": "a calculated one from the Alexandria database"}, "values": {"filled_shells": {"W 5d": {"electrons_per_atom": 5.1, "centre_eV": -2.72, "lower_mark_eV": -7.0, "upper_mark_eV": -0.7}, "Te 5s": {"electrons_per_atom": 1.8, "centre_eV": -11.45, "lower_mark_eV": -12.9, "upper_mark_eV": -6.4}, "Te 5p": {"electrons_per_atom": 4.1, "centre_eV": -3.34, "lower_mark_eV": -5.9, "upper_mark_eV": -1.0}, "Se 4p": {"electrons_per_atom": 4.3, "centre_eV": -4.06, "lower_mark_eV": -6.2, "upper_mark_eV": -2.0}}, "shares_within_0.3_eV_of_the_valence_band_top_percent": {"W 5d": 74, "Te 5p": 18, "Se 4p": 2, "Te 5s": 1, "the rest": 6}, "shares_within_0.3_eV_of_the_conduction_band_bottom_percent": {"W 5d": 86, "Se 4p": 5, "the rest": 9}, "shares_of_the_highest_filled_state_percent": {"W 5d": 80, "Te 5p": 16, "the rest": 3}, "shares_of_the_lowest_empty_state_percent": {"W 5d": 86, "Se 4p": 4, "the rest": 10}}, "ground_state": {"method": "r²SCAN+rVV10", "program": "our DFT code", "energy_above_hull_meV_per_atom": 49, "magnetic_order": "none"}, "notes_on_the_results": {"notes": ["The remaining notes are on the crystal's structure and ground state.", "Another structure of this formula, one from OQMD in space group Pm, lies 32 meV per atom below the crystal.", "In r²SCAN+rVV10, a gap as narrow as this crystal's is often half the real one, or less."]}, "run_times": {"this_property": ["Our DFT code, r²SCAN+rVV10 single point with density of states (12 atoms, 300 k-points, 972-point k-mesh for the density of states): 39 s on 16 vCPUs (AMD EPYC)."]}}